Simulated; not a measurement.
{"material": "amorphous SiO₂/largely crystalline HfO₂ with an oxide layer of 50% Mg and 50% Tm, at 3.6×10¹⁴ cations/cm²", "family": "thinner and thicker dipole layers between amorphous silica and largely crystalline hafnia", "design": {"dopant": "Mg", "codopant": "Tm", "share": 50, "cations": 4}, "added_cations_1e14_per_cm2": {"Mg": 1.81, "Tm": 1.81}, "method": "Learned potentials made this structure. NEP89 quenched the two films, and PET-MAD relaxed them, and then, with every mass set to 25 u, melted the middle of the stack at 5000 K, held it at 3200 K for 4.5 ps, cooled it to 1400 K in 9 ps and then to 100 K, and relaxed it. r²SCAN in our DFT code at 500 eV (PAW, Γ point, dipole correction) then relaxed it for up to 12 steps, towards 0.12 eV/Å. Atoms tagged 0 stayed where the potentials put them, and those tagged 2 moved as one body. The undoped stacks' and crystalline oxides' values were calculated beforehand in our DFT code, with the same PAW files. A threshold shift is the vacuum step of a blank, which is the same stack with a layer of HfO₂, less this stack's. The learned potential is poor for open 4f shells, so it melted Lu in place of Tm, and only the DFT relaxation tells the two apart. There Tm is trivalent, with its 4f electrons held in the core, so their levels are left out of the gap. The blank's layer has as many cations as this one. What HSE06 adds to the blank is taken from a blank with eight. No cell was tested for whether bonds still join the silica to the hafnia.", "check_against_measurements": "At this dose the method failed its check. With La, Al and Y, mean shifts from the blank were 0.165 V off, where predicting no shift gives 0.166, though the three came out in the measured order. From the stack with no layer, which wasn't the check's zero, they were 0.05 V off. The measured values were interpolated or scaled from other doses, and the other elements and quantities are unchecked at this one. Measured with Mg alone, in other stacks: −0.2 V (Ritzenthaler et al., ICICDT 2015) and −0.5 V (Sato et al., VLSI Symposium 2008), both at unknown doses. No measured shift was compared for Tm.", "limits": "There is no silicon channel, gate metal or fixed charge, and the layer was put at the interface by hand. The potentials have no explicit long-range electrostatics. PET-MAD's energies favour large dipoles more than r²SCAN's do, so it probably exaggerates differences between layers. The slab's free faces can set its gap. The melt's height is fixed by an assumed volume for each oxide, which the added thickness mostly repeats.", "note": "This is one small glass. Its step scatters from glass to glass by 0.6 to 1.2 V, depending on the layer, so only the mean of many is a prediction. A state's shares are as our DFT code divides it among the atoms, and another division would give other shares.", "caution": "Some of these results are doubtful; see the notes after them.", "zero_of_the_shifts": "The blank only adds HfO₂ to HfO₂, which should shift nothing, yet its vacuum step lies 0.21 ± 0.05 V from that of the stack with no layer, for an unknown cause. So the zero of these shifts is unsure by about that much, and those from the blank were mostly more negative than the measured ones.", "threshold_shift_of_all_cells_V": {"mean": -0.26, "standard_error": 0.084, "cells": 127, "mean_from_the_stack_with_no_layer": -0.047}, "r2SCAN": {"vacuum_step_hafnia_less_silica_eV": -0.945, "slab_gap_eV": 4.382, "highest_filled_state_shares": {"O": 0.95, "Si": 0.0, "Hf": 0.05, "Tm": 0.0, "Mg": 0.0}, "lowest_empty_state_shares": {"O": 0.48, "Si": 0.03, "Hf": 0.45, "Tm": 0.03, "Mg": 0.01}, "threshold_shift_V": -0.907, "largest_force_left_eV_per_angstrom": 1.061, "dopants": {"Mg": {"effective_coordination_number": 4.48, "oxygen_bond_angstrom": 2.07, "share_of_its_oxygens_on_Si": 0.2, "share_of_its_oxygens_on_Hf": 1.0}, "Tm": {"effective_coordination_number": 4.73, "oxygen_bond_angstrom": 2.188, "share_of_its_oxygens_on_Si": 0.3, "share_of_its_oxygens_on_Hf": 0.9}}, "Si_O_Si_bridges": 42, "oxygens_on_one_Si": 12, "O_O_bonds": 0}, "structure_from_the_learned_potentials": {"cell_angstrom": [10.5, 10.5, 27.0], "elements": "O O O O Si O Si O O O O O Si O O Si Si Si O Si Si O O O Si O Si O O Si O O O Si O O O O O Si Si O O Si O O O O O Si Si O O O O O O Si Si O Si O O O Si Si O O Si O O Si O O Hf Hf O O O O O O O O O Hf Hf O Hf O Hf Hf Hf Hf O O Hf O Hf O O O O O O O O Hf Hf O Hf Hf Hf O O O Hf O O O O O O Hf O Hf O O O O O O Hf Hf O O O Hf O O O O Hf Hf O Tm Mg Mg O O Tm O O", "tags": "101100001101111010111001000011101101111100010001011101000000111001010010112112121122211212111222212212111212222211222221211211111212212111122212111111111", "positions_angstrom": [[5.718, 7.046, 9.838], [8.443, 6.073, 7.638], [8.659, 4.401, 12.226], [4.307, 9.799, 10.587], [9.724, 2.888, 8.119], [2.887, 0.908, 7.823], [4.263, 3.494, 6.791], [10.034, 6.24, 5.628], [0.749, 8.83, 9.982], [1.674, 1.82, 16.767], [4.219, 4.968, 6.124], [7.491, 5.151, 9.846], [3.673, 1.761, 8.964], [3.961, 5.113, 9.964], [10.178, 9.12, 12.614], [7.697, 0.242, 5.649], [2.335, 2.556, 11.704], [8.454, 5.959, 6.004], [6.064, 0.819, 11.814], [3.638, 8.81, 11.659], [4.574, 4.322, 11.201], [3.634, 6.554, 7.986], [2.22, 6.694, 5.822], [0.702, 3.003, 11.556], [1.938, 1.7, 6.737], [7.77, 4.581, 5.414], [6.352, 8.117, 5.908], [4.83, 7.526, 5.764], [8.787, 1.705, 11.964], [5.638, 0.178, 10.367], [5.075, 4.232, 15.741], [3.028, 2.708, 6.035], [8.912, 8.79, 8.774], [8.94, 5.523, 9.106], [8.655, 2.882, 6.931], [9.413, 2.055, 9.5], [10.148, 6.329, 13.147], [4.549, 8.993, 13.026], [2.772, 1.952, 10.273], [10.085, 1.89, 10.985], [7.491, 9.409, 8.292], [9.236, 10.458, 5.205], [0.541, 7.594, 7.722], [0.714, 9.516, 11.451], [6.641, 9.567, 5.176], [3.904, 3.24, 8.383], [10.012, 4.357, 8.754], [6.842, 9.844, 9.705], [6.643, 8.289, 7.491], [4.138, 6.643, 9.544], [6.482, 3.565, 15.173], [5.673, 5.354, 11.909], [7.672, 0.173, 7.283], [7.729, 6.886, 11.824], [0.144, 10.117, 7.49], [0.609, 8.67, 5.321], [5.844, 3.1, 6.62], [0.024, 8.908, 8.57], [0.727, 7.261, 6.122], [7.322, 1.73, 5.096], [9.131, 5.998, 11.936], [3.29, 3.851, 12.051], [3.395, 7.472, 10.74], [1.306, 0.767, 5.565], [0.179, 10.134, 5.86], [6.648, 6.176, 10.846], [0.671, 2.4, 7.538], [9.925, 3.906, 16.078], [3.73, 6.478, 6.388], [7.495, 7.1, 5.362], [5.148, 1.163, 9.194], [7.357, 3.101, 6.003], [5.135, 8.744, 18.304], [3.844, 0.572, 14.945], [7.332, 7.034, 21.475], [0.672, 3.501, 17.605], [7.407, 7.346, 16.468], [8.48, 1.784, 21.903], [5.559, 9.615, 15.793], [8.806, 3.536, 20.09], [7.358, 10.369, 14.123], [10.401, 8.845, 18.161], [3.23, 5.281, 21.901], [0.832, 3.532, 19.898], [0.793, 8.784, 21.856], [0.895, 0.017, 17.844], [7.169, 2.932, 12.043], [8.481, 8.782, 21.904], [5.749, 3.636, 17.8], [6.08, 3.536, 19.891], [3.348, 8.974, 15.641], [1.918, 1.46, 14.752], [7.711, 9.236, 15.835], [7.332, 3.534, 21.477], [3.236, 8.788, 21.9], [6.039, 8.786, 21.845], [4.672, 8.786, 20.37], [1.891, 5.098, 17.275], [9.923, 8.785, 20.381], [3.235, 1.785, 21.899], [4.34, 7.148, 16.258], [3.551, 3.534, 20.082], [2.656, 9.588, 17.358], [5.624, 3.153, 10.85], [9.525, 9.372, 15.138], [3.556, 7.035, 20.09], [7.677, 4.632, 14.942], [4.671, 1.786, 20.37], [7.335, 0.033, 21.477], [0.791, 1.786, 21.858], [9.923, 1.785, 20.382], [2.085, 3.533, 21.48], [5.703, 0.053, 17.728], [7.589, 10.37, 17.395], [8.804, 7.038, 20.085], [6.035, 5.285, 21.847], [2.085, 7.034, 21.481], [6.082, 7.033, 19.889], [0.834, 7.037, 19.896], [7.11, 5.151, 17.719], [3.555, 0.037, 20.083], [9.918, 5.268, 18.24], [4.863, 1.815, 18.243], [2.09, 0.034, 21.482], [2.149, 9.209, 12.113], [5.748, 6.887, 17.643], [6.286, 2.649, 13.795], [1.547, 9.809, 14.937], [4.634, 5.264, 18.262], [0.787, 5.289, 21.849], [1.878, 3.669, 14.603], [8.477, 5.287, 21.9], [4.669, 5.284, 20.372], [0.366, 8.027, 14.424], [6.039, 1.787, 21.844], [10.482, 1.695, 14.145], [6.787, 2.556, 16.413], [8.726, 5.538, 16.54], [10.185, 6.856, 15.957], [8.808, 0.034, 20.091], [0.834, 0.033, 19.901], [6.083, 0.034, 19.89], [5.434, 0.188, 13.774], [9.919, 5.288, 20.376], [0.44, 0.548, 11.044], [10.363, 3.803, 14.001], [9.286, 0.219, 13.6], [0.672, 6.873, 17.848], [2.594, 1.482, 12.827], [10.233, 1.713, 18.316], [3.081, 5.358, 15.617], [2.226, 7.317, 14.864], [9.712, 6.217, 10.389]]}, "structure_after_r2SCAN": {"cell_angstrom": [10.5, 10.5, 27.0], "elements": "O O O O Si O Si O O O O O Si O O Si Si Si O Si Si O O O Si O Si O O Si O O O Si O O O O O Si Si O O Si O O O O O Si Si O O O O O O Si Si O Si O O O Si Si O O Si O O Si O O Hf Hf O O O O O O O O O Hf Hf O Hf O Hf Hf Hf Hf O O Hf O Hf O O O O O O O O Hf Hf O Hf Hf Hf O O O Hf O O O O O O Hf O Hf O O O O O O Hf Hf O O O Hf O O O O Hf Hf O Tm Mg Mg O O Tm O O", "tags": "101100001101111010111001000011101101111100010001011101000000111001010010112112121122211212111222212212111212222211222221211211111212212111122212111111111", "positions_angstrom": [[5.608, 7.015, 9.834], [8.443, 6.073, 7.638], [8.509, 4.367, 12.202], [4.246, 9.814, 10.526], [9.724, 2.888, 8.119], [2.887, 0.908, 7.823], [4.263, 3.494, 6.791], [10.034, 6.24, 5.628], [0.715, 8.772, 9.983], [1.016, 1.511, 16.631], [4.219, 4.968, 6.124], [7.395, 5.144, 9.801], [3.663, 1.767, 8.979], [3.817, 5.074, 10.006], [10.013, 9.038, 12.561], [7.697, 0.242, 5.649], [2.25, 2.516, 11.722], [8.454, 5.959, 6.004], [6.169, 0.686, 11.773], [3.522, 8.772, 11.516], [4.423, 4.353, 11.291], [3.634, 6.554, 7.986], [2.22, 6.694, 5.822], [0.607, 2.923, 11.515], [1.938, 1.7, 6.737], [7.77, 4.581, 5.414], [6.352, 8.117, 5.908], [4.83, 7.526, 5.764], [8.704, 1.772, 12.025], [5.624, 0.144, 10.347], [4.402, 3.795, 15.434], [3.028, 2.708, 6.035], [8.912, 8.799, 8.767], [8.876, 5.488, 9.103], [8.655, 2.882, 6.931], [9.33, 2.051, 9.475], [10.04, 6.286, 13.056], [4.482, 8.729, 12.83], [2.747, 1.953, 10.288], [9.951, 1.841, 10.961], [7.491, 9.409, 8.292], [9.236, 10.458, 5.205], [0.541, 7.594, 7.722], [0.596, 9.47, 11.439], [6.641, 9.567, 5.176], [3.904, 3.24, 8.383], [10.012, 4.357, 8.754], [6.788, 9.777, 9.676], [6.643, 8.289, 7.491], [4.049, 6.59, 9.536], [5.776, 3.062, 14.958], [5.496, 5.436, 11.907], [7.672, 0.173, 7.283], [7.617, 6.854, 11.806], [0.144, 10.117, 7.49], [0.609, 8.67, 5.321], [5.844, 3.1, 6.62], [0.024, 8.908, 8.57], [0.727, 7.261, 6.122], [7.322, 1.73, 5.096], [8.994, 5.932, 11.891], [3.133, 3.846, 12.126], [3.204, 7.483, 10.585], [1.306, 0.767, 5.565], [0.179, 10.134, 5.86], [6.538, 6.139, 10.83], [0.671, 2.4, 7.538], [9.314, 3.72, 15.672], [3.73, 6.478, 6.388], [7.495, 7.1, 5.362], [5.144, 1.197, 9.226], [7.357, 3.101, 6.003], [4.183, 8.595, 17.748], [3.655, 0.202, 15.196], [6.402, 6.813, 21.082], [-0.05, 3.214, 17.275], [6.881, 7.06, 16.372], [7.55, 1.564, 21.51], [5.45, 9.204, 15.545], [7.876, 3.315, 19.697], [7.339, 10.012, 14.121], [9.224, 8.626, 17.796], [2.3, 5.06, 21.508], [-0.098, 3.311, 19.504], [-0.137, 8.563, 21.463], [-0.068, -0.263, 17.374], [6.908, 2.753, 12.288], [7.551, 8.562, 21.51], [4.962, 3.349, 17.474], [5.15, 3.316, 19.498], [2.82, 8.647, 15.757], [1.73, 1.223, 14.697], [7.599, 8.944, 15.982], [6.402, 3.314, 21.084], [2.306, 8.567, 21.507], [5.109, 8.565, 21.452], [3.742, 8.566, 19.977], [1.098, 4.876, 17.133], [8.993, 8.564, 19.988], [2.305, 1.564, 21.506], [3.959, 6.843, 15.803], [2.621, 3.314, 19.689], [1.449, 8.953, 17.15], [5.484, 3.15, 11.061], [9.511, 9.559, 15.384], [2.626, 6.814, 19.697], [6.993, 4.003, 14.409], [3.741, 1.566, 19.977], [6.405, -0.188, 21.084], [-0.139, 1.565, 21.465], [8.993, 1.565, 19.989], [1.155, 3.312, 21.087], [5.062, -0.084, 17.265], [6.968, 10.275, 17.229], [7.874, 6.817, 19.692], [5.105, 5.064, 21.454], [1.155, 6.814, 21.088], [5.152, 6.812, 19.496], [-0.096, 6.816, 19.503], [6.367, 4.823, 17.222], [2.625, -0.184, 19.69], [9.062, 5.061, 17.832], [4.036, 1.608, 17.89], [1.16, -0.187, 21.089], [2.078, 9.268, 12.031], [5.166, 6.655, 17.309], [5.633, 2.032, 13.719], [1.45, 9.628, 14.583], [3.86, 5.038, 17.815], [-0.143, 5.068, 21.456], [1.545, 3.435, 14.639], [7.547, 5.066, 21.507], [3.739, 5.063, 19.979], [-0.008, 7.945, 14.345], [5.109, 1.566, 21.451], [10.358, 1.465, 14.025], [6.118, 2.166, 16.28], [8.03, 5.266, 16.136], [9.337, 6.83, 15.637], [7.878, -0.186, 19.698], [-0.096, -0.187, 19.508], [5.153, -0.187, 19.497], [5.379, -0.263, 13.831], [8.989, 5.067, 19.983], [0.253, 0.475, 10.998], [10.166, 3.557, 13.743], [9.099, 0.08, 13.571], [-0.065, 6.651, 17.494], [2.45, 1.407, 12.84], [9.361, 1.53, 17.899], [2.52, 5.109, 15.636], [1.602, 7.046, 15.041], [9.616, 6.195, 10.377]]}, "notes_on_the_results": {"known_limit": "Where our DFT code holds a lanthanide's 4f shell in the core, it uses pslibrary's PAW files with an added f projector. That projector was set by agreement with VASP, so a repeat in VASP isn't wholly independent. "}, "run_times": ["melt and quench of 2 cells with the learned potential PET-MAD, 64 runs (153 atoms): 1,889 to 3,567 s each on 4 vCPUs (AMD EPYC, Intel Xeon).", "r²SCAN relaxation in our DFT code, 128 runs (153 atoms): 100 to 646 s each on 16 vCPUs (AMD EPYC, Intel Xeon).", "HSE06 single point in our DFT code, 4 runs (153 atoms): 414 to 759 s each on 16 vCPUs (AMD EPYC)."]}